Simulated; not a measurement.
{"formula": "TlCeMo2O8", "space_group": "P-3m1", "property": "Bader charges", "method": {"name": "r²SCAN+U (U = 1 eV on Ce and 2.7 eV on Mo), with Bader's analysis of the density", "program": "our DFT code", "known_error": "In our tests on over 100 crystals, our DFT code's and VASP's mean charges of an element differed by 0.01 e in the median, and by about 0.3 e at most, in perchlorates, where our DFT code's match a calculation with all the electrons."}, "notes": ["Sites are numbered by element in the order of the structure's list, and are given only where an element's atoms differ by 0.05 e or more.", "A Bader charge is not an oxidation state: in a salt it's usually smaller, and in an alloy it also counts how the atoms share the space.", "Our own script averages the atoms' charges, and gives any maximum of the density on a bond between two like atoms of a non-metal or metalloid to those atoms.", "The values leave out spin–orbit coupling.", "The remaining notes are on the crystal's structure and ground state.", "In our tests on UO₂, CeO₂ and CeF₃, the gap in r²SCAN+U was about 1 to 3 eV too narrow (against the measured gaps in Chen and Kaltsoyannis, J. Phys. Chem. C 126, 11426, 2022; Lukens et al., Chemical Science, 2023; and Itoh et al., Journal of Luminescence, 2009).", "r²SCAN+U can choose the wrong magnetic order, or give one to a crystal that really has none."], "caution": "The crystal's structure or ground state is in some doubt; see the notes after the results.", "structure": {"cell": {"a": 6.095, "c": 7.675}, "sites": [["Tl", "1a", 0, 0, 0], ["Ce", "1b", 0, 0, 0.5], ["Mo", "2d", "1/3", "2/3", 0.2269], ["O", "2d", "1/3", "2/3", 0.0028], ["O", "6i", 0.1738, 0.8262, 0.3038]], "relaxed_in": "r²SCAN+U (U = 1 eV on Ce and 2.7 eV on Mo)", "starting_structure": "a calculated one from the Alexandria database"}, "values": {"mean_charges_e": {"Tl": 0.86, "Ce": 2.28, "Mo": 2.76, "O": -1.08}, "charges_of_unlike_sites_e": {"O1": -0.95, "O2": -1.13}, "mean_basin_volumes_Å3": {"Tl": 29.8, "Ce": 19.0, "Mo": 11.4, "O": 19.8}}, "ground_state": {"method": "r²SCAN+U", "program": "our DFT code", "energy_above_hull_meV_per_atom": 44, "magnetic_order": "ferromagnetic", "kind_of_order_is_decided_in_this_method": false}, "notes_on_the_results": {"notes": ["The basins leave out 7% of the cell, where the density is under 0.001 electrons per bohr³.", "The remaining notes are on the crystal's structure and ground state.", "The crystal lies 44 meV per atom above another structure of this formula, one from the Materials Project in space group Pbcn.", "The magnetic order is undecided, since the lowest states are too close to rank with confidence."]}, "run_times": {"this_property": ["Our DFT code, r²SCAN+U single point with Bader charges (12 atoms, 144 k-points, spin-polarised): 89 s on 4 vCPUs (Intel Xeon)."]}}